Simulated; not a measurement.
{"formula": "ScPt2Al", "space_group": "Pmmm", "property": "relaxed structure and formation energy", "method": {"name": "r²SCAN", "program": "our DFT code", "known_error": "On alloys and other crystals with few anions or none in our tests, it missed measured formation enthalpies by 0.05 eV per atom and volumes by 1.5% on average. Its competing phases and elements may have used any of our builds. Put on one zero, their energies agreed within 0.13 meV per atom in nine of ten, but about one magnetic run in fifty ended in another state."}, "notes": ["The values with spin–orbit coupling rest on a further run, with no atom moved. All the others leave it out. In our tests on six compounds, our DFT code and VASP differed by 0.01 eV per atom on average in the coupling's effect on the formation energy.", "The hull is built from a list of measured and predicted phases of these elements, in the same method. Most of those were relaxed by a learned potential and then loosely by DFT, which in a few left the potential's cell as it was.", "In our tests the cohesive energies of 22 transition metals missed by 0.4 eV per atom on average, and a compound carries its elements' errors in proportion.", "The states at the Fermi level are averaged over about 0.1 eV.", "The formation energy is relative to hcp Sc (ferromagnetic in r²SCAN, unlike the real metal; the moments lower that metal by about 40 meV per Sc atom), fcc Pt and fcc Al."], "values": {"formation_energy_eV_per_atom": -1.185, "energy_above_hull_meV_per_atom": 77, "cohesive_energy_eV_per_atom": 5.93, "band_gap_eV": 0.0, "states_at_fermi_level_per_eV_per_atom": 0.33, "unenhanced_sommerfeld_coefficient_mJ_per_K2_per_mol_of_atoms": 0.78, "density_g_per_cm3": 12.12, "volume_Å3_per_atom": 15.83, "magnetic_order": "none", "formation_energy_with_spin_orbit_eV_per_atom": -1.16, "band_gap_with_spin_orbit_eV": 0.0, "states_at_fermi_level_with_spin_orbit_per_eV_per_atom": 0.34, "dimensions_of_bonding": 3, "is_polar": false, "nearest_neighbours_Å": {"Pt–Al": 2.63, "Sc–Pt": 2.89}, "neighbours": {"Sc": "8 Pt at 2.89 Å and 4 Sc (2 at 2.91 and 2 at 3.12 Å)", "Pt": "4 Al at 2.63 Å, 4 Sc at 2.89 Å and 5 Pt (2 at 2.91, 1 at 3.08 and 2 at 3.12 Å)", "Al": "8 Pt at 2.63 Å and 2 Al at 2.91 Å"}, "shortest_distances_of_other_pairs_Å": {"Sc–Al": 3.49}, "lowest_mixture_of_other_formulas": [{"formula": "ScPt3Al2", "space_group": "P6_3/mmc", "share_of_atoms": 0.75, "formation_energy_eV_per_atom": -1.243, "structure_is_by_analogy": true}, {"formula": "ScPt", "space_group": "Cmcm", "share_of_atoms": 0.25, "formation_energy_eV_per_atom": -1.32, "structure_is_from": "OQMD"}], "energy_above_that_mixture_meV_per_atom": 77}, "structure": {"cell": {"a": 2.908, "b": 3.116, "c": 6.989}, "sites": [["Sc", "1a", 0, 0, 0], ["Pt", "2t", 0.5, 0.5, 0.2795], ["Al", "1c", 0, 0, 0.5]], "relaxed_in": "r²SCAN", "before_relaxation": {"source": "a calculated one from the Alexandria database", "space_group": "Pmmm", "cell": {"a": 2.929, "b": 3.165, "c": 6.978}, "sites": [["Sc", "1a", 0, 0, 0], ["Pt", "2t", 0.5, 0.5, 0.2787], ["Al", "1c", 0, 0, 0.5]]}}, "notes_on_the_results": {"notes": ["DFT reaches this structure both by itself and after a learned potential has taken the relaxation's first steps. No distortion of lower symmetry was looked for, except any that an order of spins or orbitals brings, so the crystal may be unstable against one.", "Another structure of this formula, one from OQMD in space group P6_3/mmc, lies 62 meV per atom below the crystal. That structure has a formation energy of −1.247 eV per atom and 17.0 Å³ per atom, and is listed with 8 atoms in its primitive cell. On its own mesh of k-points, that structure's gap is zero in r²SCAN.", "The ScPt in the mixture lies 15 meV per atom below a measured form, which is in space group Pm-3m (COD 1523662).", "No lower state came from starting with parallel or opposed spins."]}, "run_times": {"relaxation_and_ground_state": ["The learned potential PET-MAD, first guess at the structure, which DFT may not use (4 atoms): 10 s on 4 vCPUs (AMD EPYC).", "Our DFT code, r²SCAN single point, 12 runs: from 5 s (4 atoms, 504 k-points, light settings) to 21 s (8 atoms, 256 k-points, spin-polarised, light settings) on 4 vCPUs (Intel Xeon), summing to 2.6 min.", "Our DFT code, r²SCAN relaxation, 2 runs (4 atoms): 9 s (240 k-points, 5 steps) and 31 s (576 k-points, 9 steps) on 4 vCPUs (Intel Xeon).", "Our DFT code, r²SCAN relaxation (4 atoms, 3,332 k-points, 7 steps): 27 s on 16 vCPUs (Intel Xeon).", "Our DFT code, r²SCAN single point with band energies (4 atoms, 648 k-points, bands at 560 k-points): 23 s on 4 vCPUs (Intel Xeon).", "Our DFT code, r²SCAN single point with density of states (4 atoms, 2,744 k-points): 23 s on 4 vCPUs (Intel Xeon).", "Our DFT code, r²SCAN+SOC single point with density of states (4 atoms, 2,744 k-points): 21 s on 16 vCPUs (Intel Xeon).", "Together these used 29 vCPU-minutes."]}}